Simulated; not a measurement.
{"formula": "K2PuO4", "space_group": "I4/mmm", "property": "altermagnetism and spin splitting", "method": {"name": "r²SCAN+U (U = 1 eV on Pu)", "program": "dft", "known_error": "Its classing of a given order agreed with a second analysis for all 137 antiferromagnets in our tests, so it is as sure as the calculated order and structure."}, "notes": ["In the calculated order, spins are opposed in all of the Pu–Pu pairs at 4.33 Å and in none at 6.13 Å. The real crystal's pattern can be another.", "The values leave out spin–orbit coupling.", "The remaining notes are on the crystal's structure and ground state.", "The moments on plutonium are the spins alone, without the orbital moment, which opposes the spin and is usually as large or larger. The real moments on plutonium, and their order, may be quite different, or they may vanish.", "r²SCAN+U can choose the wrong magnetic order, or give one to a crystal that really has none."], "caution": "The crystal's structure or ground state is in some doubt; see the notes after the results.", "values": {"is_altermagnet": false, "largest_spin_moment_within_a_sphere_μB": 1.86}, "structure": {"cell": {"a": 4.334, "c": 12.961}, "sites": [["K", "4e", 0, 0, 0.3539], ["Pu", "2a", 0, 0, 0], ["O", "4c", 0, 0.5, 0], ["O", "4e", 0, 0, 0.1449]], "relaxed_in": "r²SCAN+U (U = 1 eV on Pu)", "starting_structure": "a calculated one from the Materials Project"}, "ground_state": {"method": "r²SCAN+U", "program": "dft", "energy_above_hull_meV_per_atom": 0, "magnetic_order": "antiferromagnetic"}, "notes_on_the_results": {"notes": ["It isn't an altermagnet, since a translation takes one spin's atoms to the other's, which makes the two spins' bands the same at every k-point. None of the orders that were searched is one.", "The remaining notes are on the crystal's structure and ground state.", "An order of the f orbitals strains the crystal by up to 0.3% and shifts atoms by up to 0.04 Å, which is averaged out in the structure that is given."]}}